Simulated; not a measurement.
{"formula": "C12H14MnN4O14", "space_group": "P-1", "property": "refractive index and optical absorption", "method": {"name": "r²SCAN+U+rVV10 by independent particles, moved to HSE06's gap, without excitons, local fields, phonons or spin–orbit coupling", "program": "dft", "known_error": "We have no test on magnets, and in our tests on 54 other crystals with direct gaps over 1.2 eV, it missed the refractive index measured below the gap by 3% on average."}, "notes": ["The onsets share the error of HSE06's gap. In our tests on eight chalcogenides of divalent manganese, HSE06 missed the measured gap by 0.3 eV on average, and was about 1 eV too narrow in the one oxide.", "Coordinates of k are in the reciprocal axes of the conventional cell.", "The remaining notes are on the crystal's structure and ground state.", "In our tests on oxides, the gap in r²SCAN with a U missed measured ones by 0.5 eV on average, and was about as often too wide as too narrow.", "r²SCAN+U+rVV10 can choose the wrong magnetic order, or give one to a crystal that really has none."], "caution": "Some of these results are doubtful; see the notes after them.", "structure": {"cell": {"a": 7.305, "b": 7.746, "c": 8.346, "alpha": 63.85, "beta": 80.07, "gamma": 88.87}, "sites": [["Mn", "1a", 0, 0, 0], ["C", "2i", 0.1123, 0.3106, 0.099], ["C", "2i", 0.2795, 0.3616, 0.9478], ["C", "2i", 0.3596, 0.5474, 0.8618], ["C", "2i", 0.4147, 0.5406, 0.3322], ["C", "2i", 0.5055, 0.2753, 0.7576], ["C", "2i", 0.4887, 0.4047, 0.2776], ["O", "2i", -0.0023, 0.266, 0.7514], ["O", "2i", 0.0046, 0.8234, 0.8668], ["O", "2i", 0.101, 0.4135, 0.1811], ["O", "2i", 0.1525, 0.7685, 0.5054], ["O", "2i", 0.29, 0.0497, 0.9742], ["O", "2i", 0.2903, 0.1599, 0.5052], ["O", "2i", 0.4382, 0.1132, 0.2803], ["N", "2i", 0.3553, 0.2273, 0.8943], ["N", "2i", 0.4007, 0.2129, 0.3614], ["H", "2i", 0.0563, 0.7503, 0.3428], ["H", "2i", 0.0596, 0.6287, 0.2299], ["H", "2i", 0.0651, 0.7077, 0.6218], ["H", "2i", 0.186, 0.8951, 0.4919], ["H", "2i", 0.3, 0.6534, 0.9035], ["H", "2i", 0.2955, 0.5054, 0.4404], ["H", "2i", 0.4457, 0.8424, 0.2706]], "relaxed_in": "r²SCAN+U+rVV10 (U = 1.7 eV on Mn)", "starting_structure": "a measured one from the Crystallography Open Database"}, "values": {"refractive_index_at_long_wavelengths": 1.96, "electronic_permittivity": 3.99, "refractive_index_at_589_nm": 1.58, "refractive_index_at_589_nm_by_polarisation": {"at 46° from a": 1.2, "at 50° from c": 1.58, "at 41° from c": 1.97}, "birefringence_at_long_wavelengths": 0.932, "birefringence_at_589_nm": 0.77, "abbe_number": null, "onset_of_direct_absorption_at_1_per_μm_eV": 1.54, "onset_above_band_gap_eV": 0.02, "onset_of_direct_absorption_at_10_per_μm_eV": 1.76, "direct_absorption_at_589_nm_per_μm": 12, "efficiency_of_an_ideal_solar_cell_0.5_μm_thick_by_direct_absorption_percent": 23.8}, "ground_state": {"method": "r²SCAN+U+rVV10", "program": "dft", "energy_above_hull_meV_per_atom": 381, "magnetic_order": "ferromagnetic", "kind_of_order_is_decided_in_this_method": false}, "notes_on_the_results": {"notes": ["Every transition is moved up by 0.78 eV, which makes the least direct gap 1.54 eV, as in HSE06. The band gap in HSE06 is 1.51 eV, and without phonons nothing is absorbed between the two.", "The transition across r²SCAN+U+rVV10's least direct gap, at the zone-boundary point k = (0.5, 0, 0), is weak: its Kane energy 2|p|²/m is 0.25 eV, as a mean over polarisations. The first transition at that point whose mean Kane energy is 1 eV or more lies 2.14 eV higher.", "Some polarisation reaches 1 per μm at 1.54 eV, but from 2.38 to 2.98 eV none does, and only at 3.24 eV do they all. The first polarisation lies at 44° from b and the last at 24° from a, 78° apart. In between, the strongest absorption falls back to 0.00 per μm, at 2.52 eV.", "Up to 9 eV, the mean ε₂, smoothed by 0.1 eV, has 5 peaks, of which the lowest in energy and the most prominent are 4.0 at 1.8 eV, 3.7 at 3.7 eV, 2.5 at 5.5 eV and 1.3 at 8.7 eV.", "Light of 589 nm lies above the direct gap, so the index there is the real part of a complex one, which we haven't tested and which can change fast with the wavelength. The mean index doesn't rise from 656 nm to 486, where it is 1.88 and 1.78, so it has no Abbe number.", "The mean indices, the absorption, its onsets and the efficiency are from n and k averaged over the three principal polarisations, whose permittivities are the eigenvalues of the complex tensor. The electronic permittivity is the mean of those eigenvalues in the static limit, and so needn't be the mean index squared. At 589 nm the three polarisations have indices of 1.23, 1.56 and 1.96, and coefficients 4πk/λ of 35, 0.38 and 0.41 per μm. The principal polarisations aren't all linear here, so their indices differ from those of linear ones, which give the birefringence. The onsets that are given for single polarisations are for linear ones, which needn't be these. Where the polarisations differ much, a real film or powder can be far from their mean, depending on its grains' size and orientation. Strong transitions at lower photon energies push at least one polarisation's ε₁ near or below zero there. Local fields and those transitions' lifetimes would move and weaken that resonance, so the values at this wavelength are only rough.", "Sunlight (AM1.5G) offers 28.5 mA/cm² above the band gap of 1.51 eV, of which a film 500 nm thick on a mirror, with no reflection at its front, absorbs 21.4. With only the radiative loss of a perfect absorber with that gap, a film's efficiency would be 23.8%. That is as uncertain as the absorption near the edge.", "The shift exceeds the gap that it corrects, so the strength of the absorption near the edge is uncertain. Where that absorption is strong, the index is uncertain too, even at long wavelengths. In a magnet one shift for all transitions is crude, and those within an ion's own shell, which colour many such crystals, are missing.", "The remaining notes are on the crystal's structure and ground state.", "Its volume ends 7% smaller than in the measured structure from which it began. The calculation leaves out thermal and zero-point expansion.", "The magnetic order is undecided, since the lowest states are too close to rank with confidence. The spins lie 7.3 Å or more apart and hardly couple, so they would be paramagnetic at all but the lowest temperatures."]}, "run_times": {"this_property": ["HSE06 single point with band energies (45 atoms, 3×3×3 k-mesh, bands at 7 k-points, spin-polarised): 52 s on 16 vCPUs (AMD EPYC).", "r²SCAN+U+rVV10 single point with independent-particle optics (45 atoms, 120 k-points, 203 bands, k·p interpolation between the k-points, spin-polarised): 6.3 min on 16 vCPUs (Intel Xeon).", "r²SCAN+U+rVV10 single point with independent-particle optics (45 atoms, 120 k-points, 1 k-point for the optics, 59 empty bands, spin-polarised): 91 s on 16 vCPUs (AMD EPYC).", "Together these used 2.3 vCPU-hours."]}}